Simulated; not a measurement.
{"formula": "RbInH2", "space_group": "Pnma", "property": "band gap", "method": {"name": "HSE06, without phonons or spin–orbit coupling, but for the values that name the coupling", "program": "dft", "known_error": "In our tests on 150 semiconductors to which it gave 1 to 4 eV, HSE06 missed the measured gap by 0.3 eV on average, and was up to about 1 eV too narrow in ionic ones."}, "notes": ["Coordinates of k are in the reciprocal axes of the conventional cell."], "caution": "The crystal's structure or ground state is in some doubt; see the notes after the results.", "values": {"band_gap_eV": 2.0, "gap_type": "direct", "valence_top_at": "Γ", "conduction_bottom_at": "Γ", "least_direct_gap_eV": 2.0, "band_gap_with_spin_orbit_eV": 2.0}, "structure": {"cell": {"a": 8.303, "b": 5.101, "c": 8.463}, "sites": [["Rb", "4c", 0.1253, 0.25, 0.1358], ["In", "4c", 0.0593, 0.25, 0.551], ["H", "4c", 0.0838, 0.25, 0.7652], ["H", "4c", 0.274, 0.25, 0.4923]], "relaxed_in": "r²SCAN", "starting_structure": "a guess, made by putting other elements into another crystal's structure, and relaxing or resizing it with learned potentials"}, "ground_state": {"method": "r²SCAN", "program": "dft", "energy_above_hull_meV_per_atom": 12, "band_gap_eV": 1.7, "magnetic_order": "none"}, "notes_on_the_results": {"notes": ["The conduction bands are as low at a point near k = (0.14, 0, 0.36), to within 0.01 eV.", "Spin–orbit coupling doesn't change the gap in r²SCAN on this structure, and so is taken not to change HSE06's.", "The remaining notes are on the crystal's structure and ground state.", "The crystal's relaxation moved far from the starting structure.", "The crystal lies 12 meV per atom above another structure of this formula, one from OQMD in space group Cmcm."]}, "run_times": {"this_property": ["HSE06 single point with band energies (16 atoms, 45 k-points, bands at 7 k-points): 16 s on 16 vCPUs (Intel Xeon).", "r²SCAN+SOC single point with band energies (16 atoms, 24 k-points, with a search for the band edges over many further k-points): 11 s on 16 vCPUs (Intel Xeon).", "Together these used 7.2 vCPU-minutes.", "Of these, the runs added for a study of the band edges with spin–orbit coupling (methods run: r²SCAN+SOC) used 2.9 vCPU-minutes.", "A calculation may also rest on runs that weren't added for it."]}}